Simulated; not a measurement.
{"what": "The passage of one Pb atom through monolayer 1H-WS₂ with O in place of one S of the upper face.", "series": ["Metals through monolayer 1H-WS₂ with O in place of one S of the upper face (the metal changes)", "Pb through openings in monolayer 1H-WS₂ (the opening changes)", "Pb through sheets with O in place of one chalcogen of the upper face (the sheet changes)"], "method": "Plane-wave PAW DFT in our DFT code, with a smooth cutoff about 540 eV, Gaussian smearing of 0.01 eV, a dipole correction and a search for lower electronic states at each minimum and top. Structures, and every value that names no other method, are from r²SCAN+rVV10 on Γ alone, at its own lattice constant. The values of HSE06+rVV10, rev-vdW-DF2, RPBE are single points at those structures, and not their own minima or saddles. HSE06's rVV10 has our DFT code's own fitted damping. RPBE has no dispersion. VASP 6.6.1 repeated r²SCAN+rVV10's single points with its own PAW datasets, at 600 eV. Each value under energies includes the change that r²SCAN+rVV10 gave on a Γ-centred 3×3 k-mesh. The periodic cell is neutral, with one guest, and the sheet free-standing, with no substrate, metal film or field. Energies are static, with no zero-point or thermal terms, and with collinear spin and no spin–orbit coupling.", "search": "The learned potential PET-MAD-S 1.6 proposed the structures: it dropped the atom on up to ten spots of each face (or of one, where they're alike) and put it at 16 random places in the sheet, all within 2.4 Å of the defect's middle, and relaxed 8 ways through, of which 3 had their minima relaxed in DFT. The minima and tops given here were then relaxed in r²SCAN+rVV10, with every atom free and the cell fixed, the tops by a climbing elastic band. The atom was also dropped into the widest channel in r²SCAN+rVV10 itself. The path is the lowest over all those hops, which may be joined through copies by symmetry. Hops that looked far lower than the highest weren't climbed. No path was tried on which the atom stays behind in place of one of the sheet's, so a lower route may exist.", "lab_check": "The barriers are unchecked, as we found no measured one for a metal's passage through a known opening. Against related measurements, mostly on supported sheets or bulk crystals, r²SCAN+rVV10 missed two of our marks. Taking a top under the free atom's energy plus 0.3 eV as passable, it gave 4 of 5 reported outcomes (3 of them inferred with DFT's help), but not the only one that was blocked, Au at bilayer silica. For K on graphene it gave a binding 46% (0.46 eV) stronger, and a height just over 7% lower, than those on graphite, against marks of 25% and 7%. It met our marks on 6 bond lengths in graphene's holes (1.2% off on average; 4 are EXAFS fits of N-doped carbon powders) and on adatoms' sites and magnetism (5 of 6 right, but not Co's site).", "known_errors": "The search can miss a lower path or minimum. A second one, with other random starts and twice the effort, moved 5 of 58 random cases' barriers by over 0.1 eV: one down by 0.4 eV (53%), and four up by 8 to 14%. Another learned potential led DFT to a barrier over 0.1 eV lower in 2 of 27 (by 4 to 5%), and to such a deeper minimum in 1 of 28 (by 7% of its binding). Cells about twice as large moved 10 barriers by 0.05 eV on average (1.5% of their mean, but 45% of the smallest), and their binding energies by up to 7%, though the cases that depend most on the k-mesh weren't among them. In 4 cases VASP, on the same structures, differed by up to 0.02 eV in the barrier (at most 8%) and up to 0.13 eV in the binding energy (29% of that one).", "definitions": "A minimum counts if the guest has pulled none of the sheet's atoms from its place and lies within 3.2 Å of the defect's axis, or else only where no other was found. A landing is the lowest such one that an atom dropped from that side relaxed into, which can lie within the sheet, or at which the proposed paths stopped at over 2.1 Å from the middle on that side, if the way from there has the same top. A barrier is the path's top over that landing, so it leaves out the energy to get away again afterwards. The binding energy is the free atom's and the empty sheet's, less that of the deepest minimum that counts, which needn't lie on the path. A height is over the sheet's middle plane, as that lies about the atom. The solid metal is fcc Pb.", "empty_sheet": {"cell": "W27S53O1", "unstrained_lattice_constant_A": 3.17, "faces_are_alike": false, "widest_straight_channel_radius_to_the_nuclei_A": 1.78, "cell_moment_muB": {"r²SCAN+rVV10": 0.0, "HSE06+rVV10": 0.0, "rev-vdW-DF2": 0.0, "RPBE": 0.0, "r²SCAN+rVV10 in VASP": 0.0}, "highest_filled_and_lowest_empty_level_from_the_upper_vacuum_eV": {"r²SCAN+rVV10": [-5.95, -4.04], "HSE06+rVV10": [-6.23, -3.89]}, "about": "This is the lowest form that was found from starts near the plain cut. One whose atoms have hopped to other sites could be lower.", "largest_move_as_the_opening_relaxed_A": 0.17}, "free_atom_moment_muB": {"r²SCAN+rVV10": 2.0, "HSE06+rVV10": 2.0, "rev-vdW-DF2": 2.0, "RPBE": 2.0, "r²SCAN+rVV10 in VASP": 2.0}, "outcome": "In r²SCAN+rVV10 the cell's moment is 2 μB at the upper landing and 0 at the top, so the barrier assumes that the spin changes freely on the way.", "energies": {"barrier_from_above_eV": {"r²SCAN+rVV10": 8.09, "HSE06+rVV10": 7.39, "rev-vdW-DF2": 8.12, "RPBE": 8.67, "r²SCAN+rVV10 in VASP": 8.16}, "barrier_from_below_eV": {"r²SCAN+rVV10": 7.98, "HSE06+rVV10": 7.3, "rev-vdW-DF2": 8.01, "RPBE": 8.78, "r²SCAN+rVV10 in VASP": 8.06}, "binding_energy_eV": {"r²SCAN+rVV10": 1.03, "HSE06+rVV10": 1.0, "rev-vdW-DF2": 1.07, "RPBE": 0.31, "r²SCAN+rVV10 in VASP": 1.02}, "top_over_the_free_atom_eV": {"r²SCAN+rVV10": 7.06, "HSE06+rVV10": 6.39, "rev-vdW-DF2": 7.05, "RPBE": 8.36, "r²SCAN+rVV10 in VASP": 7.14}, "deepest_minimum_over_the_solid_metal_eV": {"r²SCAN+rVV10": 2.07}, "top_over_the_solid_metal_eV": {"r²SCAN+rVV10": 10.17}, "deepest_minimum_over_an_adatom_on_the_perfect_sheet_eV": {"r²SCAN+rVV10": -0.08, "HSE06+rVV10": -0.05, "rev-vdW-DF2": -0.08, "RPBE": 0.12}, "top_over_an_adatom_on_the_perfect_sheet_eV": {"r²SCAN+rVV10": 8.01, "HSE06+rVV10": 7.33, "rev-vdW-DF2": 8.04, "RPBE": 8.79}}, "agreement": {"barrier_from_above": "The 4 functionals span 1.28 eV (16% of r²SCAN+rVV10's value), and agree on the sign.", "binding_energy": "The 4 functionals span 0.76 eV (74% of r²SCAN+rVV10's value), and agree on the sign.", "top_over_the_free_atom": "The 4 functionals span 1.97 eV (28% of r²SCAN+rVV10's value), and agree on the sign."}, "rates": {"about": "log₁₀ of the passages a second of an atom at the upper landing, by Arrhenius's law with an assumed, and not calculated, attempt frequency of 10¹³ per second. It leaves out getting away on the far side, and the atom's leaving by easier ways.", "at_100_C": {"r²SCAN+rVV10": -96.3, "HSE06+rVV10": -86.8, "rev-vdW-DF2": -96.7, "RPBE": -104.1, "spread_in_decades": 17.3}, "at_400_C": {"r²SCAN+rVV10": -47.6, "HSE06+rVV10": -42.3, "rev-vdW-DF2": -47.8, "RPBE": -51.9, "spread_in_decades": 9.6}}, "landing_from_above": {"height_A": 3.53, "nearest_neighbours_A": {"O": [2.43]}, "guest_hirshfeld_moment_muB": 1.28, "guest_bader_charge_e": 0.41, "largest_move_of_a_sheet_atom_A": 0.03, "cell_moment_muB": {"r²SCAN+rVV10": 2.0, "HSE06+rVV10": 2.0, "rev-vdW-DF2": 2.0, "RPBE": 2.0, "r²SCAN+rVV10 in VASP": 2.0}, "highest_filled_and_lowest_empty_level_from_the_upper_vacuum_eV": {"r²SCAN+rVV10": [-4.19, -3.88], "HSE06+rVV10": [-4.28, -3.77]}}, "landing_from_below": {"height_A": -4.31, "nearest_neighbours_A": {"S": [2.67]}, "guest_hirshfeld_moment_muB": 1.45, "guest_bader_charge_e": 0.26, "largest_move_of_a_sheet_atom_A": 0.02, "cell_moment_muB": {"r²SCAN+rVV10": 2.0, "HSE06+rVV10": 2.0, "rev-vdW-DF2": 2.0, "RPBE": 2.0, "r²SCAN+rVV10 in VASP": 2.0}, "highest_filled_and_lowest_empty_level_from_the_upper_vacuum_eV": {"r²SCAN+rVV10": [-4.68, -4.05], "HSE06+rVV10": [-4.81, -3.91]}}, "top_of_the_path": {"height_A": -0.03, "nearest_neighbours_A": {"O": [2.09], "S": [2.44], "W": [2.46, 2.75, 2.75]}, "guest_hirshfeld_moment_muB": 0.0, "guest_bader_charge_e": 0.79, "sheet_bonds_opened": ["O–W from 2.06 to 4.31 Å", "S–W from 2.41 to 4.50 Å"], "sheet_bonds_made": ["S–W from 4.07 to 2.50 Å", "S–W from 4.02 to 2.49 Å"], "largest_move_of_a_sheet_atom_A": 1.7, "cell_moment_muB": {"r²SCAN+rVV10": 0.0, "HSE06+rVV10": 0.0, "rev-vdW-DF2": 0.0, "RPBE": 0.0, "r²SCAN+rVV10 in VASP": 0.0}, "highest_filled_and_lowest_empty_level_from_the_upper_vacuum_eV": {"r²SCAN+rVV10": [-5.26, -4.39], "HSE06+rVV10": [-5.49, -4.26]}, "energy_of_bending_the_sheet_alone_eV": 9.0}, "path": {"about": "From above to below, in r²SCAN+rVV10, without the finer mesh. Energies count from the landing from above, and the images' include the smearing's entropy.", "steps": [{"minimum_eV": 0.0, "height_A": 3.53, "nearest_neighbours_A": {"O": [2.43]}}, {"hop": "climbed", "top_eV": 8.01, "images_height_A": [3.53, 2.69, 2.44, -0.03, -1.19, -2.83, -4.09, -4.18, -4.24], "images_eV": [0.0, 0.91, 4.5, 8.01, 7.79, 2.71, 0.25, 0.19, 0.08], "images_cell_moment_muB": [2.0, 0.0, 2.0, 0.0, 0.0, 0.0, 2.0, 2.0, 2.0]}, {"minimum_eV": 0.08, "height_A": -4.24, "nearest_neighbours_A": {"S": [2.69]}}, {"hop": "not climbed, as it looked far lower than the highest"}, {"minimum_eV": 0.1, "height_A": -4.31, "nearest_neighbours_A": {"S": [2.67]}}], "crosses_this_far_from_the_axis_A": 1.0, "higher_paths_tops_eV": [8.18, 8.93]}, "structures": {"about": "Cartesian positions in Å, from r²SCAN+rVV10, of the guest and of 24 of the sheet's atoms about its way.", "cell": [[14.265, 8.236, 0.0], [-14.265, 8.236, 0.0], [0.0, 0.0, 17.0]], "empty": ["W 3.15 -1.82 -0.02", "W 1.52 0.88 -0.08", "S 3.10 0.01 1.53", "S 3.17 0.01 -1.59", "W -1.52 0.88 -0.08", "O 0.00 0.00 1.01", "S 0.00 0.00 -1.73", "W -3.16 3.64 0.00", "S -1.55 2.68 1.53", "S -1.60 2.74 -1.59", "W 0.00 3.64 -0.02", "S 1.55 2.68 1.53", "S 1.60 2.74 -1.59", "W 3.16 3.64 0.00", "W -1.58 -4.56 0.00", "W -3.15 -1.82 -0.02", "S -1.54 -2.68 1.53", "S -1.57 -2.75 -1.59", "W 0.00 -1.76 -0.08", "S 1.54 -2.68 1.53", "S 1.57 -2.75 -1.59", "W -4.74 0.92 0.00", "S -3.10 0.01 1.53", "S -3.17 0.01 -1.59"], "landing_from_above": ["Pb 0.00 0.00 3.47", "W 3.15 -1.82 -0.02", "W 1.54 0.89 -0.08", "S 3.09 0.01 1.54", "S 3.17 0.01 -1.60", "W -1.54 0.89 -0.08", "O 0.00 0.00 1.04", "S 0.00 0.00 -1.71", "W -3.16 3.65 0.00", "S -1.55 2.67 1.54", "S -1.60 2.74 -1.60", "W 0.00 3.63 -0.02", "S 1.55 2.67 1.54", "S 1.60 2.74 -1.60", "W 3.16 3.65 0.00", "W -1.58 -4.56 0.00", "W -3.15 -1.82 -0.02", "S -1.54 -2.68 1.54", "S -1.58 -2.75 -1.60", "W 0.00 -1.78 -0.08", "S 1.54 -2.68 1.54", "S 1.58 -2.75 -1.60", "W -4.74 0.91 0.00", "S -3.09 0.01 1.54", "S -3.17 0.01 -1.60"], "landing_from_below": ["Pb -0.01 0.03 -4.38", "W 3.15 -1.82 -0.02", "W 1.54 0.89 -0.06", "S 3.10 0.00 1.54", "S 3.17 0.02 -1.59", "W -1.54 0.89 -0.06", "O 0.00 0.00 0.99", "S 0.00 0.00 -1.71", "W -3.16 3.65 0.00", "S -1.56 2.69 1.54", "S -1.60 2.73 -1.59", "W 0.00 3.63 -0.02", "S 1.56 2.69 1.54", "S 1.60 2.73 -1.59", "W 3.16 3.65 0.00", "W -1.58 -4.56 0.00", "W -3.15 -1.82 -0.02", "S -1.55 -2.69 1.54", "S -1.57 -2.75 -1.59", "W 0.00 -1.78 -0.06", "S 1.55 -2.69 1.54", "S 1.57 -2.75 -1.59", "W -4.74 0.92 0.00", "S -3.10 0.00 1.54", "S -3.17 0.02 -1.59"], "top_of_the_path": ["Pb -0.86 0.50 -0.07", "W 3.31 -1.91 -0.07", "W 1.87 0.78 -0.12", "S 3.32 -0.10 1.53", "S 3.42 -0.08 -1.67", "W -2.99 1.73 0.04", "O 0.62 -0.36 1.12", "S 0.52 -0.30 -1.93", "W -3.19 4.17 0.03", "S -1.67 3.02 1.60", "S -1.69 3.03 -1.56", "W 0.03 3.74 0.00", "S 1.57 2.61 1.50", "S 1.59 2.72 -1.58", "W 3.16 3.60 -0.01", "W -1.54 -4.53 -0.01", "W -3.22 -1.90 0.00", "S -1.48 -2.67 1.50", "S -1.56 -2.74 -1.58", "W 0.27 -2.01 -0.12", "S 1.74 -2.82 1.53", "S 1.78 -2.92 -1.67", "W -5.21 0.68 0.03", "S -3.45 -0.07 1.60", "S -3.47 -0.05 -1.56"]}, "run_times": ["relaxation with r²SCAN+rVV10 in our DFT code (3 atoms): 5 s on 8 vCPUs (AMD EPYC).", "starting structures, relaxed by the learned potential PET-MAD-S 1.6 (81 atoms): 51 s on 4 vCPUs (AMD EPYC).", "r²SCAN+rVV10 relaxations in our DFT code, with searches for lower electronic states, 13 runs (81 to 82 atoms): 87 to 669 s each on 16 vCPUs (AMD EPYC, AMD EPYC 9755, Intel Xeon).", "a search for resting places and paths, by the learned potential PET-MAD-S 1.6 (82 atoms): 864 s on 8 vCPUs (Intel Xeon).", "r²SCAN+rVV10 climbing elastic band in our DFT code, with a search for lower electronic states at its top, 3 runs (82 atoms): 2,377 to 4,101 s each on 16 vCPUs (AMD EPYC, AMD EPYC 9755, Intel Xeon).", "single points in our DFT code, with searches for lower electronic states, by r²SCAN+rVV10, rev-vdW-DF2, RPBE, 5 runs (1 to 82 atoms): 237 to 1,417 s each on 16 vCPUs (AMD EPYC, AMD EPYC 9755, Intel Xeon).", "HSE06+rVV10 single point in our DFT code, started from r²SCAN+rVV10's, with searches for lower electronic states, 4 runs (1 to 82 atoms): 36 to 54 s each on one H100.", "single points in our DFT code, with searches for lower electronic states, by r²SCAN+rVV10 (81 atoms): 279 s on 16 vCPUs (AMD EPYC 9755).", "HSE06+rVV10 single point in our DFT code, started from r²SCAN+rVV10's, with searches for lower electronic states (81 atoms): 33 s on one H200.", "r²SCAN+rVV10 relaxation of the solid metal in our DFT code (1 atoms): 9 s on 8 vCPUs (AMD EPYC)."]}